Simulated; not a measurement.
{"formula": "LiN3", "space_group": "C2/m", "property": "the elastic constants, and the bulk, shear and Young's moduli", "method": {"name": "small strains, starting from the crystal as relaxed in PBE+D3", "program": "our DFT code", "run_in": "PBE+D3", "as_run": ["Our DFT code strained the relaxed crystal, in PBE+D3."], "by_quantity": ["bulk modulus: PBE+D3, Hill's mean"], "in_general": "The cell is strained slightly along each independent direction, its atoms are relaxed, and the elastic constants are read from the stresses, in the ground state's own method and magnetic order. The moduli are Hill's means for a dense polycrystal at 0 K. They say how a perfect crystal gives at first, and nothing of when it yields or breaks. Our DFT code, VASP or ABINIT gives the forces and stresses, and our own scripts fit the constants to them. Outside our DFT code they also relax the atoms, and they correct VASP's stress for its cutoff."}, "notes": ["Our DFT code strained the relaxed crystal, in PBE+D3."], "caution": "Some of these results are doubtful; see the notes after them.", "values": {"bulk_modulus_in_GPa": 39, "shear_modulus_in_GPa": 15, "Young's_modulus_in_GPa": 40}, "structure": {"cell": {"a": 5.552, "b": 3.295, "c": 4.925, "beta": 106.3}, "sites": [["Li", "2a", 0, 0, 0], ["N", "2d", 0, 0.5, 0.5], ["N", "4i", 0.3901, 0, 0.2574]], "relaxed_in": "PBE+D3", "starting_structure": "a calculated one from the Materials Project"}, "notes_on_the_results": {"notes": ["Elastic constants in GPa (atoms relaxed under strains of about 1%, x along a and y in the plane of a and b): C₁₁ = 68.4, C₁₂ = 21.0, C₁₃ = 16.2, C₂₂ = 57.2, C₂₃ = 23.8, C₃₃ = 156, C₄₄ = 2.7, C₅₅ = 18.1, C₆₆ = 20.3, C₁₅ = 10.5, C₂₅ = 1.7, C₃₅ = 26.7, C₄₆ = −4.0.", "A polycrystal, by Hill's mean: bulk modulus 39.3 GPa, shear modulus 14.8 GPa, Young's modulus 39.5 GPa, Poisson's ratio 0.33. The crystal is so anisotropic that the mean is only a rough guide, since Reuss's and Voigt's bounds put the shear modulus between 6.7 and 23.0 GPa."]}, "run_times": {"this_calculation": ["Our DFT code, PBE+D3 relaxation in a fixed cell for the elastic constants, 9 runs (4 atoms, 405 k-points): from 3 s (1 step) to 8 s (4 steps) on 4 vCPUs (AMD EPYC), summing to 47 s."]}}